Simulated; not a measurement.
{"formula": "Ga3Te3I", "space_group": "Pnma", "property": "refractive index and optical absorption", "method": {"name": "r²SCAN+rVV10 by independent particles, moved to HSE06's gap, without excitons, local fields, phonons or spin–orbit coupling", "program": "dft", "known_error": "In our tests on 54 crystals with direct gaps over 1.2 eV, it missed the refractive index measured below the gap by 3% on average, while Abbe numbers were about a quarter too high, and absorption near the edge was often only half the measured."}, "notes": ["Local fields would lower the index and the absorption most for light polarised perpendicular to its chains. If p, d or f levels of Te and I form a band edge, spin–orbit coupling mixes them, which can brighten a weak or forbidden transition, though not one that parity forbids, and can shrink the spread between polarisations.", "The onsets share the error of HSE06's gap. In our tests on 150 semiconductors to which it gave 1 to 4 eV, HSE06 missed the measured gap by 0.3 eV on average, and was up to about 1 eV too narrow in ionic ones.", "The remaining notes are on the crystal's structure and ground state.", "The gap in r²SCAN+rVV10 is typically 20 to 30% too narrow, by our tests."], "caution": "Some of these results are doubtful; see the notes after them.", "structure": {"cell": {"a": 11.205, "b": 4.1, "c": 19.59}, "sites": [["Ga", "4c", 0.0584, 0.25, 0.0996], ["Ga", "4c", 0.1605, 0.25, 0.6325], ["Ga", "4c", 0.1729, 0.25, 0.9939], ["Te", "4c", 0.0838, 0.25, 0.8686], ["Te", "4c", 0.1722, 0.25, 0.4983], ["Te", "4c", 0.2325, 0.25, 0.1926], ["I", "4c", 0.4433, 0.25, 0.8295]], "relaxed_in": "r²SCAN+rVV10", "starting_structure": "a measured one from the Crystallography Open Database"}, "values": {"refractive_index_at_long_wavelengths": 2.77, "electronic_permittivity": 7.65, "refractive_index_at_589_nm": 3.09, "refractive_index_at_589_nm_by_polarisation": {"along a": 3.09, "along b": 3.15, "along c": 3.05}, "birefringence_at_long_wavelengths": 0.07, "birefringence_at_589_nm": 0.099, "abbe_number": null, "onset_of_direct_absorption_at_1_per_μm_eV": 2.33, "onset_above_band_gap_eV": 0.36, "onset_of_direct_absorption_at_10_per_μm_eV": 3.04, "direct_absorption_at_589_nm_per_μm": 0, "efficiency_of_an_ideal_solar_cell_0.5_μm_thick_by_direct_absorption_percent": 13.4}, "ground_state": {"method": "r²SCAN+rVV10", "program": "dft", "energy_above_hull_meV_per_atom": 0, "magnetic_order": "none"}, "notes_on_the_results": {"notes": ["Every transition is moved up by 0.48 eV, which makes the least direct gap 2.14 eV, as in HSE06. The band gap in HSE06 is 1.96 eV, and without phonons nothing is absorbed between the two.", "The transition across r²SCAN+rVV10's least direct gap, at Γ, is weak: its Kane energy 2|p|²/m is 0.48 eV, as a mean over polarisations (0.00 along a, 1.4 along b and 0.00 along c). The first transition at that point whose mean Kane energy is 1 eV or more lies 0.36 eV higher.", "Some polarisation reaches 1 per μm at 2.31 eV, and at 2.48 eV all of them do, a spread of 0.17 eV. By axis, it is first reached at 2.31 eV along a, 2.48 eV along b and 2.46 eV along c.", "Up to 9 eV, the mean ε₂, smoothed by 0.1 eV, has a peak of 14 at 4.7 eV.", "The mean index rises by 0.3277 from 656 to 486 nm, for an Abbe number of 6.4, which doesn't count, since the crystal absorbs at or near those wavelengths.", "Sunlight (AM1.5G) offers 15.4 mA/cm² above the band gap of 1.96 eV, of which a film 500 nm thick on a mirror, with no reflection at its front, absorbs 8.8 by direct transitions. With only the radiative loss of a perfect absorber with that gap, a film's efficiency would be 13.4%.", "Spin–orbit coupling, which is left out, narrows the least direct gap by 0.23 eV, and may move the onsets by as much. The absorption at 589 nm could then be much stronger."]}, "run_times": {"this_property": ["HSE06 single point with band energies (28 atoms, 10 k-points, bands at 6 k-points): 63 s on 32 vCPUs (AMD EPYC).", "r²SCAN+rVV10 single point with independent-particle optics (28 atoms, 20 k-points, 10-point k-mesh for the optics, 363 bands, k·p interpolation between the k-points): 61 s on 16 vCPUs (AMD EPYC).", "r²SCAN+rVV10 single point with independent-particle optics (28 atoms, 20 k-points, 1 k-point for the optics, 54 empty bands): 29 s on 16 vCPUs (AMD EPYC).", "Together these used 58 vCPU-minutes."]}}